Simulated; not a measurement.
{"formula": "ScMnRh2", "space_group": "P4/mmm", "property": "surface energy and work function", "of": {"face": "(1 0 0)", "terminations": ["ScRh, with MnRh at 2.19 Å beneath it as cut", "MnRh, with ScRh at 2.19 Å beneath it as cut"]}, "method": {"name": "r²SCAN on a slab", "program": "dft", "known_error": "In our r²SCAN tests on four faces of Fe and Ni, work functions were 0.25 to 1.0 eV too low, and Fe's mean surface energy matched measurement; other magnets' are untested."}, "notes": ["The slab was started in the crystal's magnetic order, and no other was tried at the face.", "The surface stress is rough: in our test on one face of a metal, it went from 0.8 to 1.9 N/m with the mesh and the thickness.", "The moments are sizes, for each element's outermost atoms, however deep those lie. Each is within a sphere whose radius is about 0.4 of its atom's shortest bond, so a change in that bond at the face changes the value by that alone.", "The cut breaks 14.4 Mn–Rh (2.70 Å), 14.4 Rh–Rh (3.10 Å), 14.4 Sc–Mn (3.10 Å) and 14.4 Sc–Rh (2.70 Å) bonds per nm², for the two new faces together.", "The slab's two sides differ, so its energy and stress are their means, and any pair of numbers is in the order of the terminations.", "The slab is bare and stoichiometric. A learned potential (PET-OMat) chose its cut and starting positions, from which r²SCAN relaxed it, with its middle held. A reconstruction may have been missed, and no other thickness was tried.", "The remaining notes are on the crystal's structure and ground state.", "r²SCAN can give a metal moments that are too large, or that the real one lacks, and can choose the wrong order."], "values": {"mean_surface_energy_J_per_m2": 1.97, "work_function_eV": [4.11, 4.28], "mean_tensile_surface_stress_averaged_over_directions_N_per_m": 1.5, "outer_atoms_move_out_from_slab_middle_A": [{"Sc": 0.04, "Rh": -0.15}, {"Mn": 0.0, "Rh": -0.09}], "moment_within_spheres_of_topmost_atoms_μB": [{"Rh": 0.23, "Mn": 3.89}, {"Rh": 0.37, "Mn": 4.2}], "their_moment_within_spheres_in_the_crystal_μB": [{"Rh": 0.41, "Mn": 3.97}, {"Rh": 0.41, "Mn": 3.97}]}, "structure": {"cell": {"a": 4.384, "c": 3.158}, "sites": [["Sc", "1a", 0, 0, 0], ["Mn", "1c", 0.5, 0.5, 0], ["Rh", "2e", 0, 0.5, 0.5]], "relaxed_in": "r²SCAN", "starting_structure": "a calculated one from the Open Quantum Materials Database", "slab": {"atoms": 12, "thickness_A": 13.2, "surface_cell": {"a": 3.16, "b": 4.38, "gamma": 90.0}}}, "ground_state": {"method": "r²SCAN", "program": "dft", "energy_above_hull_meV_per_atom": 0, "magnetic_order": "ferromagnetic"}, "run_times": {"this_property": ["The learned potential PET-OMat, first guess at the structure, which DFT may not use (4 atoms): 8 s on 4 vCPUs (Intel Xeon).", "The learned potential PET-OMat, screening and relaxations of candidate slabs, 3 runs (at most 96 atoms): from 17 s (1 face) to 79 s (13 faces) on 16 vCPUs (Intel Xeon), summing to 2.0 min.", "r²SCAN relaxation in a fixed cell, 4 runs (spin-polarised, cell with vacuum): from 39 s (12 atoms, 108 k-points, 4 steps) to 2.7 min (32 atoms, 36 k-points, 5 steps) on 16 vCPUs (Intel Xeon), summing to 5.4 min.", "r²SCAN single point, 5 runs (spin-polarised): from 12 s (8 atoms, 1,701 k-points) to 2.9 min (32 atoms, 81 k-points, cell with vacuum) on 16 vCPUs (Intel Xeon), summing to 6.0 min.", "r²SCAN single point, 3 runs (4 atoms, spin-polarised): from 27 s (3,549 k-points) to 97 s (3,000 k-points) on 4 vCPUs (Intel Xeon), summing to 2.6 min.", "Together these used 3.8 vCPU-hours.", "These runs were for 4 cuts of its faces together."]}}